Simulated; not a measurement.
{"film": "Ir", "face": "Ir(111)", "precursor": "Ir(EtCp)(cod)", "co_reactants": ["(CH3)3CNH2"], "abbreviations": {"EtCpH": "1-ethylcyclopentadiene, C7H10", "EtCp": "ethylcyclopentadienyl, C7H9", "cod": "1,5-cyclooctadiene, C8H12"}, "about": "A calculated cycle of thermal atomic layer deposition (ALD), in growth on one face of the film itself, so it says nothing of nucleation on another material. Its values are calculated, and use a measurement only where they say so. The precursor and the process may never have been tried, and volatility wasn't calculated. * marks an adsorbed species, (g) a gas and (s) a solid. Formulas show which atoms are joined, and no multiple bonds.", "caveat": "In rev-vdW-DF2's tests of this slab with Cl, CO and an adatom, a finer k-mesh than the energies' moved an energy of adsorption by up to 0.02 eV (1.0%), a wider cell (where the site was the same) by 0.05 eV (2.3%), and more held layers by 0.06 eV (2.9%), where the percentages are of those energies' mean size.", "series": ["Thermal ALD on Ir(111) with (CH3)3CNH2, in which the metal's precursor changes", "Thermal ALD on Ir(111) from Ir(EtCp)(cod), in which the co-reactant changes", "Thermal ALD from Ir(EtCp)(cod) and (CH3)3CNH2, in which the film or its face changes"], "conditions": "Ir(EtCp)(cod) at 10 Pa for 2 s, then (CH3)3CNH2 at 100 Pa for 10 s, each followed by 5 s in vacuum.", "method": {"slab": "The slab was cut from the crystal at rev-vdW-DF2's lattice (a = 3.859 Å), and is 11.1 Å thick, with its lowest 67% of atoms held.", "dft": "Plane-wave PAW DFT in our DFT code. Each adsorbed fragment and each step was calculated alone on a slab about 11 to 14 Å wide. Learned potentials proposed poses and paths, and rev-vdW-DF2 gave the structures and the adsorbates' harmonic vibrations. r²SCAN+rVV10, optB88-vdW and RPBE are single points on those. optB88-vdW is close kin to rev-vdW-DF2, so their agreement shows little. RPBE has no dispersion, and can leave a molecule unbound on those structures, which acts as a false barrier to its landing, so its kinetics means little for bulky precursors.", "network": "The steps were listed by rule: the loss of each ligand, the scissions of small fragments, chosen transfers of H and of ligands, and the ways to volatile products. A step outside that list may be faster. A metal complex or silane that any of our cycles doses is taken only in the pose in which it lands, even where a step makes it on the face. Some have a form that is lower by 0.2 to about 2 eV, so such a step can be far too slow. A larger ligand breaks down only by the one or two routes that a rough search with the learned potential PET-MAD found easiest, and takes H in one order. That choice matters: for one Ru precursor, adding other cycles' carbon fragments cut the growth 7 to 600 times, and the precursor's own deposition thousands of times.", "rates": "Harmonic transition-state theory, on the adsorbates' own modes less a saddle's lowest, with those under 50 cm⁻¹ raised to that, and ideal gases with their full entropy. There's no tunnelling, and equivalent paths count once. Diffusion and a molecule's landing in its adsorbed state are assumed to have no barrier. An atom joins or leaves a solid, with no barrier, as a bare adatom. On a flat face a lone one usually lies well above the solid, so the last ligand may leave more easily at a real step or island. A metal atom can also do so with one of the face's O, as at a kink, and in a further run with one halogen. Either can give etching, which may or may not be real. Where DFT's layers of a compound film's own elements, or of Al or Zn, gather into islands, atoms also pass straight between those and the solids, which can speed etching as well as growth, though a step's values are a lone adatom's. Other atoms first have to leave theirs.", "simulation": "Our own mean-field rate equations, with 15 sites a nm² and nothing fitted to measurements, ran from the clean face for up to 100 cycles. Residues can go on building up for thousands, so even a growth that isn't marked as still changing may later fall, or stop. By-products never return, one with a metal, Si or B but no C or H leaves no faster than its vapour pressure in that functional allows (where it isn't also a reactant, and the calculated solids and 100 Pa of O2 can make it up; RPBE's is often many powers of ten above the others', and can give false etching), and the face keeps its structure. In a cycle, residues stay on top and block the face, and a solid that their chemical potentials favour is only noted. The precursor was also run by itself, on the steps that all its cycles on this face share, and once more with its metal's carbides, nitrides, oxides and phosphides free to grow and one atomic layer of the film within reach. Any carbon of its own can also become graphite, with no barrier, in a third such run, and in no other. In those three its own O, and its N except on a nitride, are crowded as its other fragments are. No other solid has a surface of its own, so the model can miss the growth of an oxide that ends a real window. The cycles ended sooner only where they repeated exactly, or were very slow to integrate. Any others are marked as still changing if their deposit varied by over 5% plus 0.005 atoms a nm² in the last 30, unless they swing. A swing's mean can depend on the time steps. Bare foreign adatoms that are under 1e-20 a site name no solid, unless the face also holds islands of them, or bare carbon chains.", "crowding": "A fragment's binding weakens as in DFT's layers of it, or of one with the same two or more atoms other than H, and steeply beyond the densest, which a small cell can make too sharp for a large ligand. Any other, and NH3, is raised by the layer's spreading pressure times its van der Waals footprint, and if it's volatile by at most its binding. Any attraction in DFT's layers is left out, unless single atoms gather into islands. A gas with a calculated vapour pressure counts as volatile above 1e-4 Pa, a sharp switch that can itself start or stop the growth. Only this cycle's own layers lend their curves, so another cycle on this face may crowd the same fragment differently. A molecule that may lie on top of the layer takes almost no room, so one that evaporates slowly can pile up past a layer. A metal complex's saddle is raised as its reactants are, and any other by the mean of its two sides. There are no hydrogen bonds between unlike species, so NH3 and H2O are hindered too much. In 5678 of our rev-vdW-DF2 calculations of a fragment or a saddle in a layer of another, made after this rule was chosen, the mean rise was 0.52 eV, and 0.80 eV by this rule, whose mean error was 0.50 eV (77% of the rises' mean size). 40% of those layers were of O, CO, Cl or F, and 75% on pure metals. A full layer can jam, since a step's products need their whole size in it, which can give a false lack of growth. Growth can be very sensitive to those sizes: making one residue 7% smaller cut one cycle's a hundredfold, and giving fragments that differ only in H their own sizes, in place of one, moved some onsets by over 200 K, in several functionals alike. The model also assumes that H crowds only H, that bare metal atoms crowd only each other, that a co-reactant's own O, N, halogen, Si, B, Al or Zn species crowd only each other (but for O beside a halide or oxide precursor), and that all the rest crowd each other. In DFT's layers those groups do crowd each other. The assumption stands in for a real layer's defects and for reactions on top of it, so the groups' amounts can add up to more than a real face holds. One further run has a single group. Where a layer was calculated in two cells, and its lone fragment binds more strongly in the wider one than in the narrower, that gain is left out, as is any smaller repulsion."}, "checks_against_measurements": ["This model missed our pass mark against published processes (70% of each outcome right, and temperatures within 50 K, better than guessing their median and 75% in order). So did an earlier version, whose cases guided its changes. It ran at its own doses, on flat faces, and is fitted to no case, but wasn't built blind to any. Growth counted, self-limited or not, at any temperature that the paper tried, unless one foreign solid stayed favoured. The figures are rev-vdW-DF2's. Its new cases are too few for a pass. Of 6 processes that grew the metal, it grew it in 3, but all of those are just old cases with one more dose. In 6 that grew an oxide or a nitride, it grew no metal, but nothing else either. For 7 precursors, its temperatures of decomposition were a mean 219 K from the published ones (42% of the absolute temperature; +162 K with its sign), or 120 K (23%; +40 K) if their carbon can become graphite, against 85 K for guessing their median. Many of the published ones are only upper bounds, and one is disputed. On the old cases, which are no test of the changes, it grew the metal in 19 of the 24 that did (RPBE in 4, and rev-vdW-DF2 in 2 if every adsorbate crowds every other), and wrongly in 3 of the 11 that didn't. It was off by 78 K (16%; +58 K) in 18 lowest reported temperatures of growth, against 47 K for guessing, and by 267 K (50%; +255 K) in 8 of decomposition, or 126 K (24%; +37 K) with graphite, against 86 K. Temperatures outside 50 to 650 °C count as those ends, and without graphite 9 of the 15 precursors didn't decompose below 650 °C. Most of the processes that grew the metal burn the ligands of Ru, Rh or Ir, and none confirms the model's growth from a chloride, or of a silicide or an aluminide.", "Against the tabulated enthalpies of 26 whole reactions of 12 precursors (halides, carbonyls and RuO₄), for each molecule of precursor, the mean absolute error was 1.57 eV (47% of the mean size) in rev-vdW-DF2, 1.59 (47%) in r²SCAN+rVV10, 1.94 (57%) in optB88-vdW and 1.76 (52%) in RPBE. Every one was too far uphill in every method, so the methods' spread doesn't show this error. VASP repeated three of them in all but RPBE, and was a further 0.05 to 0.36 eV uphill (2% to 13% of the error). In rev-vdW-DF2, 93 differences between them of over 0.3 eV (5.1 on average) were 15% off, and 95% had the right sign. So rev-vdW-DF2 missed our pass mark (0.5 eV and 15%). For 3 that burn two precursors' ligands, the mean absolute error was 5.53 eV (8.9% of the mean size) in rev-vdW-DF2, 4.46 (7.1%) in r²SCAN+rVV10, 5.67 (9.1%) in optB88-vdW and 4.88 (7.8%) in RPBE. So rev-vdW-DF2 missed our pass mark (the same).", "Against 15 barriers of small molecules on Ru, Rh, Ir and NiAl, derived from measurements (three are those of functionals that match molecular beams, one of them RPBE), the mean absolute error was 0.41 eV (46% of the mean size) in rev-vdW-DF2, 0.50 (55%) in r²SCAN+rVV10, 0.35 (39%) in optB88-vdW and 0.16 (18%) in RPBE. On average rev-vdW-DF2 put the 7 from the gas 0.56 eV (77%) too low, the 5 splittings on the surface 0.29 eV (31%) too low and the 3 recombinations 0.28 eV (22%) too high. In rev-vdW-DF2, 29 differences between them of over 0.2 eV (0.87 on average) were 58% off, and 86% had the right sign. So rev-vdW-DF2 missed our pass mark (0.2 eV and 25%, with differences under 50% off and 85% right in sign). RPBE met it. Trends between faces are barely tested. No measured case had a halogen, a precursor or a large ligand, or was on Mo or a silicide.", "Against 9 binding energies of H, O and small molecules on Ru, Rh and Ir, derived from measurements, the mean absolute error was 0.33 eV (29% of the mean size) in rev-vdW-DF2, 0.49 (43%) in r²SCAN+rVV10, 0.33 (29%) in optB88-vdW and 0.29 (25%) in RPBE. In rev-vdW-DF2, all of them were too strong. RPBE's error is mostly that of NH₃ and two alkanes, which it binds too weakly or not at all. In rev-vdW-DF2, 7 differences between them of over 0.2 eV (0.61 on average) were 25% off, and 100% had the right sign. So rev-vdW-DF2 missed our pass mark (0.2 eV and 25%, with differences under 50% off and 85% right in sign). Trends between faces are barely tested. No measured case had a halogen, a precursor or a large ligand, or was on Mo or a compound."], "this_network": {"fragments": 108, "steps": {"with a saddle": 146, "with no saddle on their lowest proposed path": 2, "with an estimated top": 4}, "layers": 13}, "how_steps_are_given": "Each functional's list is the reaction energy and the barrier (electronic, in eV), and log10 of the rate constant per second at 200, 300 and 400 °C. All are for the bare face, and count from reactants that lie apart, so crowding changes them. A rate is the constant times each reactant's coverage, and a landing's is for one site at its dose's pressure. The bonds and the prefactor are rev-vdW-DF2's, and the prefactor goes with the electronic barrier at 300 °C. The lists of fastest steps rank only scissions, chosen transfers and desorption, and not additions or most other reverse steps, which may be faster.", "cycle": {"simulation": "rev-vdW-DF2's at 400 °C", "outcome": "no growth of Ir, with solid C favoured", "route": "A closed route for one unit of film, which doesn't run at any useful rate. It's pieced together from the commonest steps in any of that simulation's cycles, with a preference for taking up a co-reactant and for ordinary by-products.", "net": {"reaction": "Ir(EtCp)(cod)(g) + 9/4 (CH3)3CNH2(g) → Ir(s) + 87/8 C2H4(g) + 9/4 HCN(g)", "electronic energy, and free energy at 200, 300 and 400 °C with each gas at 1 bar, in eV": {"rev-vdW-DF2": [11.59, 2.48, 0.8, -0.86], "r²SCAN+rVV10": [12.65, 3.54, 1.86, 0.2], "optB88-vdW": [10.92, 1.82, 0.14, -1.53], "RPBE": [8.41, -0.69, -2.37, -4.04]}, "agreement": "The functionals disagree on the sign at 300 °C, where they differ by up to 4.23 eV, or 327% of its mean size.", "by_other_methods": {"about": "Enthalpy at 298 K, partly from measurement. The gases and the solid's free atoms are in each method, in Gaussians, with rev-vdW-DF2's vibrations. The atoms condense by their elements' measured enthalpies of sublimation (CRC Handbook, 2000), and a compound forms from its elements in rev-vdW-DF2. It has no spin–orbit coupling, whose lowering of a heavy atom would put deposition further downhill. No rate or simulation uses it. Against the tabulated enthalpies of 12 reductions of gaseous halides and oxides by H₂, the mean absolute error was 0.46 eV (20% of the mean size) in ωB97M-V, 0.55 (23%) in ωB97M(2) and 0.35 (15%) in CCSD(T). So ωB97M-V missed our pass mark (0.5 eV and 15%). On the 26 reactions by which the slabs' methods were checked, the mean absolute error was 0.72 eV (21% of the mean size) in ωB97M-V, 0.85 (25%) in ωB97M(2) and 0.32 (9.4%) in CCSD(T). On the 3 that burn ligands, the mean absolute error was 1.68 eV (2.7% of the mean size) in ωB97M-V, 1.68 (2.7%) in ωB97M(2) and 0.32 (2.1%) in CCSD(T) (on the 1 that gave a value). No scored case had Rh or Ir.", "enthalpy_at_25_°C_eV": {"CCSD(T)": 10.36, "ωB97M-V": 10.66, "ωB97M(2)": 11.54}}}, "doses": [{"dose": "Ir(EtCp)(cod)", "sum": "Ir(EtCp)(cod)(g) + 27 CCHCHC(C)CHC* + 12 CCHCHC* → Ir(s) + 42 CCHCHCCHC*", "steps": [{"step": "Ir(EtCp)(cod)(g) → Ir(EtCp)(cod)*", "rev-vdW-DF2": [-1.34, 0.0, 3.6, 3.6, 3.5], "r²SCAN+rVV10": [-1.66, 0.0, 3.6, 3.6, 3.5], "optB88-vdW": [-1.46, 0.0, 3.6, 3.6, 3.5], "RPBE": [0.24, 0.24, -4.7, -4.1, -3.6]}, {"step": "Ir(EtCp)(cod)* → Ir(cyclo[CCH2CH2CHCHCH2CH2CH])(EtCp)* + H*", "rev-vdW-DF2": [-2.6, 0.51, 9.6, 10.2, 10.7], "r²SCAN+rVV10": [-3.0, 0.4, 10.8, 11.1, 11.4], "optB88-vdW": [-2.39, 0.58, 8.9, 9.6, 10.2], "RPBE": [-0.9, 1.08, 3.6, 5.2, 6.4], "bonds_at_the_saddle": "C–H 1.68 Å", "log10_prefactor": 14.7}, {"step": "Ir(cyclo[CCH2CH2CHCHCH2CH2CH])(EtCp)* → Ir(EtCp)* + cyclo[CCH2CH2CHCHCH2CH2CH]*", "note": "Its lowest proposed path had no saddle. Any further barrier is the height of a pose on that path over the lowest one.", "rev-vdW-DF2": [0.03, 1.37, 0.2, 2.8, 4.6], "r²SCAN+rVV10": [0.0, 1.45, -0.6, 2.0, 4.0], "optB88-vdW": [0.03, 1.33, 0.7, 3.1, 4.9], "RPBE": [-0.43, 1.27, 1.3, 3.6, 5.3], "log10_prefactor": 14.8}, {"step": "cyclo[CCH2CH2CHCHCH2CH2CH]* → cyclo[CCH2CH2CHCCH2CH2CH]* + H*", "rev-vdW-DF2": [-0.47, 0.14, 12.6, 12.7, 12.7], "r²SCAN+rVV10": [-0.57, 0.07, 13.0, 13.1, 13.1], "optB88-vdW": [-0.37, 0.25, 11.4, 11.7, 11.8], "RPBE": [-0.28, 0.3, 10.9, 11.2, 11.5], "bonds_at_the_saddle": "C–H 1.40 Å", "log10_prefactor": 13.9}, {"step": "cyclo[CCH2CH2CHCCH2CH2CH]* → cyclo[CCH2CH2CHCCHCH2CH]* + H*", "rev-vdW-DF2": [-0.38, 0.32, 10.5, 11.0, 11.3], "r²SCAN+rVV10": [-0.43, 0.3, 10.7, 11.1, 11.4], "optB88-vdW": [-0.33, 0.41, 9.6, 10.2, 10.7], "RPBE": [-0.3, 0.4, 9.7, 10.3, 10.7], "bonds_at_the_saddle": "C–H 1.51 Å", "log10_prefactor": 13.8}, {"step": "cyclo[CCH2CH2CHCCHCH2CH]* → cyclo[CCCH2CH2CCHCH2CH]* + H*", "rev-vdW-DF2": [-0.29, 0.32, 10.6, 11.1, 11.4], "r²SCAN+rVV10": [-0.42, 0.21, 11.7, 12.0, 12.2], "optB88-vdW": [-0.24, 0.41, 9.7, 10.3, 10.8], "RPBE": [-0.27, 0.36, 10.2, 10.8, 11.2], "bonds_at_the_saddle": "C–H 1.46 Å", "log10_prefactor": 13.9}, {"step": "Ir(EtCp)* → Ir(cyclo[C(CHCH3)CHCHCHCH])* + H*", "rev-vdW-DF2": [0.16, 0.78, 5.8, 7.0, 7.9], "r²SCAN+rVV10": [0.04, 0.83, 5.3, 6.6, 7.5], "optB88-vdW": [0.23, 0.81, 5.5, 6.8, 7.7], "RPBE": [0.61, 0.95, 4.0, 5.5, 6.6], "bonds_at_the_saddle": "C–H 1.87 Å", "log10_prefactor": 13.9}, {"step": "cyclo[CCCH2CH2CCHCH2CH]* → cyclo[CCCH2CH2CCCH2CH]* + H*", "rev-vdW-DF2": [-0.07, 0.69, 6.9, 8.0, 8.8], "r²SCAN+rVV10": [-0.18, 0.62, 7.6, 8.6, 9.3], "optB88-vdW": [-0.02, 0.77, 6.0, 7.3, 8.2], "RPBE": [-0.04, 0.74, 6.3, 7.5, 8.4], "bonds_at_the_saddle": "C–H 1.39 Å", "log10_prefactor": 14.0}, {"step": "Ir(cyclo[C(CHCH3)CHCHCHCH])* → Ir* + cyclo[C(CHCH3)CHCHCHCH]*", "rev-vdW-DF2": [-0.03, 0.7, 2.7, 4.2], "r²SCAN+rVV10": [-0.05, 1.29, -0.6, 1.7, 3.3], "optB88-vdW": [0.04, 0.7, 2.7, 4.2], "RPBE": [0.49, 1.71, -5.0, -2.0, 0.2], "bonds_at_the_saddle": "Ir–C 2.68 Å", "log10_prefactor": 13.0}, {"step": "cyclo[CCCH2CH2CCCH2CH]* → CCH2CH2CCCH2CHC*", "rev-vdW-DF2": [-0.8, 1.03, 2.8, 4.6, 5.9], "r²SCAN+rVV10": [-0.93, 1.01, 2.9, 4.7, 6.0], "optB88-vdW": [-0.78, 1.07, 2.3, 4.3, 5.6], "RPBE": [-0.93, 1.03, 2.8, 4.6, 5.9], "bonds_at_the_saddle": "C–C 1.93 Å", "log10_prefactor": 13.6}, {"step": "CCH2CH2CCCH2CHC* → CCH2CH2CCCHCHC* + H*", "rev-vdW-DF2": [0.07, 1.09, 3.6, 5.4, 6.6], "r²SCAN+rVV10": [0.11, 1.2, 2.4, 4.3, 5.7], "optB88-vdW": [0.02, 1.11, 3.4, 5.1, 6.4], "RPBE": [0.02, 1.12, 3.2, 5.0, 6.3], "bonds_at_the_saddle": "C–H 1.46 Å", "log10_prefactor": 14.9}, {"step": "cyclo[C(CHCH3)CHCHCHCH]* → cyclo[C(CHCH2)CHCHCHCH]* + H*", "rev-vdW-DF2": [-0.11, 0.69, 6.5, 7.6, 8.4], "r²SCAN+rVV10": [-0.17, 0.67, 6.8, 7.9, 8.6], "optB88-vdW": [-0.03, 0.81, 5.4, 6.7, 7.6], "RPBE": [0.09, 0.87, 4.6, 6.1, 7.1], "bonds_at_the_saddle": "C–H 1.48 Å", "log10_prefactor": 13.7}, {"step": "cyclo[C(CHCH2)CHCHCHCH]* → cyclo[C(CHCH)CHCHCHCH]* + H*", "rev-vdW-DF2": [0.07, 0.71, 6.8, 8.0, 8.8], "r²SCAN+rVV10": [-0.05, 0.63, 7.7, 8.7, 9.4], "optB88-vdW": [0.15, 0.82, 5.6, 7.0, 7.9], "RPBE": [0.12, 0.77, 6.1, 7.4, 8.3], "bonds_at_the_saddle": "C–H 1.47 Å", "log10_prefactor": 14.2}, {"step": "CCH2CH2CCCHCHC* → CCH2CH2C* + CCHCHC*", "rev-vdW-DF2": [-0.35, 1.54, -2.4, 0.3, 2.3], "r²SCAN+rVV10": [-0.51, 1.61, -3.2, -0.3, 1.7], "optB88-vdW": [-0.17, 1.6, -3.1, -0.3, 1.8], "RPBE": [-0.23, 1.59, -3.0, -0.1, 1.9], "bonds_at_the_saddle": "C–C 1.94 Å", "log10_prefactor": 13.9}, {"step": "cyclo[C(CHCH)CHCHCHCH]* → cyclo[C(CHC)CHCHCHCH]* + H*", "rev-vdW-DF2": [0.06, 0.56, 8.6, 9.4, 10.0], "r²SCAN+rVV10": [0.03, 0.53, 8.9, 9.7, 10.3], "optB88-vdW": [0.1, 0.62, 8.0, 8.9, 9.6], "RPBE": [0.09, 0.58, 8.3, 9.2, 9.8], "bonds_at_the_saddle": "C–H 1.54 Å", "log10_prefactor": 14.3}, {"step": "cyclo[C(CHC)CHCHCHCH]* → cyclo[C(CHC)CCHCHCH]* + H*", "rev-vdW-DF2": [0.53, 1.11, 2.8, 4.6, 5.9], "r²SCAN+rVV10": [0.48, 1.11, 2.7, 4.6, 5.9], "optB88-vdW": [0.61, 1.22, 1.5, 3.6, 5.0], "RPBE": [0.58, 1.19, 1.9, 3.9, 5.3], "bonds_at_the_saddle": "C–H 1.56 Å", "log10_prefactor": 14.3}, {"step": "cyclo[C(CHC)CCHCHCH]* → cyclo[C(CHC)CCCHCH]* + H*", "rev-vdW-DF2": [0.47, 1.09, 3.6, 5.5, 6.9], "r²SCAN+rVV10": [0.55, 1.16, 3.0, 5.0, 6.4], "optB88-vdW": [0.32, 1.01, 4.5, 6.3, 7.5], "RPBE": [0.08, 0.84, 6.3, 7.8, 8.8], "bonds_at_the_saddle": "C–H 1.49 Å", "log10_prefactor": 15.2}, {"step": "cyclo[C(CHC)CCCHCH]* → CCHCHC(C)CHC*", "note": "Its top is the highest of several saddles.", "rev-vdW-DF2": [-0.96, 0.18, 11.5, 11.8, 12.0], "r²SCAN+rVV10": [-1.16, 0.16, 11.7, 11.9, 12.1], "optB88-vdW": [-0.8, 0.26, 10.6, 11.0, 11.3], "RPBE": [-0.69, 0.26, 10.6, 11.0, 11.3], "bonds_at_the_saddle": "C–C 1.81 Å", "log10_prefactor": 13.3}, {"step": "CCHCHC(C)CHC* → CCHCHCCHC* + C*", "times": "28", "rev-vdW-DF2": [0.07, 1.46, -2.2, 0.4, 2.3], "r²SCAN+rVV10": [-0.01, 1.42, -1.8, 0.8, 2.6], "optB88-vdW": [0.04, 1.51, -2.7, 0.1, 2.0], "RPBE": [0.05, 1.61, -3.8, -0.9, 1.2], "bonds_at_the_saddle": "C–C 2.71 Å", "log10_prefactor": 13.3}, {"step": "CCH2CH2C* → CCH2CHC* + H*", "rev-vdW-DF2": [0.28, 0.99, 3.7, 5.4, 6.5], "r²SCAN+rVV10": [0.16, 0.93, 4.4, 5.9, 6.9], "optB88-vdW": [0.35, 1.08, 2.8, 4.6, 5.9], "RPBE": [0.43, 1.15, 2.1, 4.0, 5.3], "bonds_at_the_saddle": "C–H 1.63 Å", "log10_prefactor": 14.1}, {"step": "CCH2CHC* → CCHCHC* + H*", "rev-vdW-DF2": [-0.14, 0.8, 5.8, 7.1, 8.0], "r²SCAN+rVV10": [-0.23, 0.75, 6.4, 7.6, 8.4], "optB88-vdW": [-0.08, 0.9, 4.8, 6.2, 7.3], "RPBE": [-0.02, 0.93, 4.5, 6.0, 7.0], "bonds_at_the_saddle": "C–H 1.47 Å", "log10_prefactor": 14.1}, {"step": "C* + H* → CH*", "times": "14", "rev-vdW-DF2": [-0.47, 0.63, 6.5, 7.6, 8.4], "r²SCAN+rVV10": [-0.37, 0.68, 6.0, 7.2, 8.1], "optB88-vdW": [-0.5, 0.66, 6.2, 7.3, 8.2], "RPBE": [-0.54, 0.62, 6.6, 7.7, 8.5], "bonds_at_the_saddle": "C–H 1.53 Å", "log10_prefactor": 13.2}, {"step": "CCHCHC* + CH* → CHCCHCHC*", "times": "14", "note": "Its lowest proposed path had no saddle. Any further barrier is the height of a pose on that path over the lowest one.", "rev-vdW-DF2": [0.46, -1.8, 0.8, 2.7], "r²SCAN+rVV10": [0.66, 1.61, -4.1, -1.0, 1.1], "optB88-vdW": [0.28, 1.27, -0.4, 2.0, 3.6], "RPBE": [0.27, 1.25, -0.3, 2.1, 3.7], "log10_prefactor": 13.1}, {"step": "CHCCHCHC* + C* → CCHCHCCHC*", "times": "14", "rev-vdW-DF2": [-0.17, 1.11, 1.1, 3.2, 4.6], "r²SCAN+rVV10": [-0.1, 1.21, 0.0, 2.3, 3.9], "optB88-vdW": [-0.2, 1.07, 1.6, 3.5, 4.9], "RPBE": [-0.21, 1.1, 1.3, 3.3, 4.8], "bonds_at_the_saddle": "C–C 2.23 Å", "log10_prefactor": 13.0}, {"step": "Ir* → Ir(s)", "reaction_energy_eV": {"rev-vdW-DF2": -1.83, "r²SCAN+rVV10": -1.93, "optB88-vdW": -1.73, "RPBE": -1.72}}]}, {"dose": "(CH3)3CNH2", "sum": "9/4 (CH3)3CNH2(g) + 42 CCHCHCCHC* → 27 CCHCHC(C)CHC* + 12 CCHCHC* + 87/8 C2H4(g) + 9/4 HCN(g)", "steps": [{"step": "(CH3)3CNH2(g) → (CH3)3CNH2*", "times": "9/4", "rev-vdW-DF2": [-1.57, 0.0, 5.0, 4.9, 4.9], "r²SCAN+rVV10": [-1.83, 0.0, 5.0, 4.9, 4.9], "optB88-vdW": [-1.62, 0.0, 5.0, 4.9, 4.9], "RPBE": [-0.43, 0.0, 4.1, 3.5, 3.2]}, {"step": "(CH3)3CNH2* → CH3C(CH2)(CH3)NH2* + H*", "times": "9/4", "rev-vdW-DF2": [-0.23, 0.63, 7.0, 8.0, 8.7], "r²SCAN+rVV10": [-0.35, 0.56, 7.8, 8.6, 9.2], "optB88-vdW": [-0.16, 0.75, 5.7, 6.9, 7.8], "RPBE": [0.06, 0.9, 4.2, 5.7, 6.7], "bonds_at_the_saddle": "C–H 1.48 Å", "log10_prefactor": 13.5}, {"step": "CH3C(CH2)(CH3)NH2* → CH3C(CH)(CH3)NH2* + H*", "times": "9/4", "rev-vdW-DF2": [-0.25, 0.37, 10.0, 10.5, 10.9], "r²SCAN+rVV10": [-0.32, 0.31, 10.6, 11.0, 11.3], "optB88-vdW": [-0.17, 0.47, 8.9, 9.6, 10.1], "RPBE": [-0.16, 0.46, 8.9, 9.7, 10.2], "bonds_at_the_saddle": "C–H 1.47 Å", "log10_prefactor": 13.7}, {"step": "CH3C(CH)(CH3)NH2* → CH3C(C)(CH3)NH2* + H*", "times": "9/4", "rev-vdW-DF2": [-0.16, 0.48, 9.4, 10.1, 10.6], "r²SCAN+rVV10": [-0.24, 0.44, 9.9, 10.5, 11.0], "optB88-vdW": [-0.09, 0.55, 8.7, 9.5, 10.1], "RPBE": [-0.1, 0.55, 8.7, 9.5, 10.1], "bonds_at_the_saddle": "C–H 1.50 Å", "log10_prefactor": 14.3}, {"step": "CH3C(C)(CH3)NH2* → CH3C(C)CH3* + NH2*", "times": "9/4", "rev-vdW-DF2": [-0.23, 0.98, 5.4, 7.0, 8.2], "r²SCAN+rVV10": [-0.32, 1.09, 4.2, 6.0, 7.4], "optB88-vdW": [-0.21, 0.89, 6.3, 7.8, 8.9], "RPBE": [-0.14, 0.89, 6.3, 7.8, 8.9], "bonds_at_the_saddle": "C–N 2.55 Å", "log10_prefactor": 15.6}, {"step": "CCHCHCCHC* → CHCCHCHC* + C*", "times": "15", "rev-vdW-DF2": [0.17, 1.29, -0.2, 2.1, 3.8], "r²SCAN+rVV10": [0.1, 1.31, -0.5, 1.9, 3.6], "optB88-vdW": [0.2, 1.27, -0.1, 2.2, 3.9], "RPBE": [0.21, 1.31, -0.4, 1.9, 3.6], "bonds_at_the_saddle": "C–C 2.23 Å", "log10_prefactor": 13.4}, {"step": "CHCCHCHC* → CCHCHC* + CH*", "times": "15", "note": "Its lowest proposed path had no saddle. Any further barrier is the height of a pose on that path over the lowest one.", "rev-vdW-DF2": [-0.46, 3.3, 4.9, 6.1], "r²SCAN+rVV10": [-0.66, 0.95, 3.2, 4.9, 6.1], "optB88-vdW": [-0.28, 0.99, 2.8, 4.5, 5.8], "RPBE": [-0.27, 0.98, 2.9, 4.6, 5.8], "log10_prefactor": 13.2}, {"step": "CH3C(C)CH3* → CH3C(C)CH2* + H*", "times": "9/4", "rev-vdW-DF2": [-0.01, 0.75, 5.8, 7.0, 7.9], "r²SCAN+rVV10": [-0.07, 0.71, 6.2, 7.3, 8.1], "optB88-vdW": [0.05, 0.85, 4.7, 6.1, 7.1], "RPBE": [0.14, 0.89, 4.3, 5.7, 6.8], "bonds_at_the_saddle": "C–H 1.47 Å", "log10_prefactor": 13.6}, {"step": "CH3C(C)CH2* → CH3C(C)CH* + H*", "times": "9/4", "rev-vdW-DF2": [0.07, 0.68, 7.1, 8.2, 9.0], "r²SCAN+rVV10": [-0.04, 0.6, 7.9, 8.9, 9.5], "optB88-vdW": [0.15, 0.79, 5.9, 7.2, 8.1], "RPBE": [0.13, 0.74, 6.5, 7.7, 8.5], "bonds_at_the_saddle": "C–H 1.46 Å", "log10_prefactor": 14.2}, {"step": "CH3C(C)CH* → CH3C(C)C* + H*", "times": "9/4", "rev-vdW-DF2": [0.35, 0.85, 5.3, 6.7, 7.7], "r²SCAN+rVV10": [0.31, 0.83, 5.5, 6.9, 7.8], "optB88-vdW": [0.4, 4.4, 5.9, 7.0], "RPBE": [0.4, 0.92, 4.6, 6.1, 7.1], "bonds_at_the_saddle": "C–H 1.54 Å", "log10_prefactor": 14.2}, {"step": "CH3C(C)C* → CH3CC* + C*", "times": "9/4", "rev-vdW-DF2": [0.09, 1.1, 2.5, 4.4, 5.9], "r²SCAN+rVV10": [-0.06, 1.11, 2.4, 4.4, 5.8], "optB88-vdW": [0.1, 1.1, 2.5, 4.4, 5.9], "RPBE": [0.11, 1.12, 2.3, 4.3, 5.7], "bonds_at_the_saddle": "C–C 2.18 Å", "log10_prefactor": 14.1}, {"step": "CCHCHC* → CHCHC* + C*", "times": "3", "rev-vdW-DF2": [0.53, 1.65, -3.9, -0.9, 1.2], "r²SCAN+rVV10": [0.42, 1.69, -4.3, -1.3, 0.9], "optB88-vdW": [0.54, 1.65, -4.0, -0.9, 1.2], "RPBE": [0.57, 1.69, -4.3, -1.2, 0.9], "bonds_at_the_saddle": "C–C 2.13 Å", "log10_prefactor": 13.6}, {"step": "CHCHC* → CHC* + CH*", "times": "3", "rev-vdW-DF2": [0.0, 1.27, 0.6, 2.9, 4.5], "r²SCAN+rVV10": [-0.08, 1.32, 0.2, 2.5, 4.1], "optB88-vdW": [0.05, 1.3, 0.4, 2.7, 4.3], "RPBE": [0.01, 1.29, 0.5, 2.8, 4.4], "bonds_at_the_saddle": "C–C 2.00 Å", "log10_prefactor": 14.1}, {"step": "CH3CC* → CH3C* + C*", "times": "9/4", "rev-vdW-DF2": [-0.75, 0.71, 5.7, 6.9, 7.8], "r²SCAN+rVV10": [-0.83, 0.73, 5.4, 6.7, 7.6], "optB88-vdW": [-0.71, 0.77, 5.0, 6.4, 7.3], "RPBE": [-0.67, 0.77, 5.1, 6.4, 7.4], "bonds_at_the_saddle": "C–C 1.92 Å", "log10_prefactor": 13.1}, {"step": "CH3C* → CH2C* + H*", "times": "9/4", "rev-vdW-DF2": [0.2, 0.93, 3.9, 5.5, 6.6], "r²SCAN+rVV10": [0.08, 0.85, 4.8, 6.2, 7.1], "optB88-vdW": [0.26, 1.02, 3.0, 4.7, 5.9], "RPBE": [0.36, 1.09, 2.2, 4.1, 5.4], "bonds_at_the_saddle": "C–H 1.57 Å", "log10_prefactor": 13.6}, {"step": "NH2* → NH* + H*", "times": "9/4", "rev-vdW-DF2": [-0.21, 1.04, 3.8, 5.5, 6.6], "r²SCAN+rVV10": [-0.25, 1.05, 3.7, 5.4, 6.6], "optB88-vdW": [-0.19, 1.1, 3.2, 5.0, 6.2], "RPBE": [-0.15, 1.13, 2.9, 4.7, 6.0], "bonds_at_the_saddle": "N–H 1.36 Å", "log10_prefactor": 14.6}, {"step": "CH* → C* + H*", "times": "81/8", "rev-vdW-DF2": [0.47, 1.1, 2.6, 4.5, 5.8], "r²SCAN+rVV10": [0.37, 1.05, 3.2, 4.9, 6.2], "optB88-vdW": [0.5, 1.9, 3.9, 5.3], "RPBE": [0.54, 1.9, 3.9, 5.3], "bonds_at_the_saddle": "C–H 1.53 Å", "log10_prefactor": 14.2}, {"step": "CCHCHCCHC* + C* → CCHCHC(C)CHC*", "times": "27", "rev-vdW-DF2": [-0.07, 1.39, -2.1, 0.5, 2.3], "r²SCAN+rVV10": [0.01, 1.43, -2.6, 0.1, 1.9], "optB88-vdW": [-0.04, 1.46, -2.8, -0.1, 1.8], "RPBE": [-0.05, 1.56, -3.9, -1.1, 1.0], "bonds_at_the_saddle": "C–C 2.71 Å", "log10_prefactor": 12.7}, {"step": "CH* + C* → CHC*", "times": "45/8", "rev-vdW-DF2": [0.72, 1.44, -2.3, 0.4, 2.3], "r²SCAN+rVV10": [0.79, 1.53, -3.2, -0.4, 1.6], "optB88-vdW": [0.68, 1.41, -2.0, 0.6, 2.5], "RPBE": [0.65, 1.41, -2.0, 0.7, 2.5], "bonds_at_the_saddle": "C–C 2.29 Å", "log10_prefactor": 13.0}, {"step": "NH* → H* + N*", "times": "9/4", "rev-vdW-DF2": [0.21, 1.19, 2.1, 4.1, 5.5], "r²SCAN+rVV10": [0.14, 1.21, 2.0, 4.0, 5.4], "optB88-vdW": [0.23, 1.24, 1.6, 3.7, 5.1], "RPBE": [0.23, 1.2, 2.1, 4.1, 5.5], "bonds_at_the_saddle": "N–H 1.41 Å", "log10_prefactor": 14.6}, {"step": "CHC* + H* → CH2C*", "times": "69/8", "rev-vdW-DF2": [-0.66, 0.78, 5.0, 6.4, 7.3], "r²SCAN+rVV10": [-0.58, 0.89, 3.8, 5.4, 6.5], "optB88-vdW": [-0.72, 0.78, 4.9, 6.3, 7.3], "RPBE": [-0.75, 0.8, 4.7, 6.1, 7.1], "bonds_at_the_saddle": "C–H 1.60 Å", "log10_prefactor": 13.2}, {"step": "CH2C* + H* → CH2CH*", "times": "87/8", "rev-vdW-DF2": [0.45, 0.62, 6.2, 7.3, 8.1], "r²SCAN+rVV10": [0.6, 0.64, 5.5, 6.8, 7.7], "optB88-vdW": [0.39, 0.65, 6.0, 7.1, 8.0], "RPBE": [0.42, 0.62, 6.3, 7.4, 8.2], "bonds_at_the_saddle": "C–H 1.39 Å", "log10_prefactor": 12.8}, {"step": "CH2CH* + H* → C2H4*", "times": "87/8", "rev-vdW-DF2": [0.17, 0.45, 8.0, 8.8, 9.4], "r²SCAN+rVV10": [0.25, 0.45, 8.0, 8.8, 9.4], "optB88-vdW": [0.08, 0.48, 7.6, 8.5, 9.2], "RPBE": [0.06, 0.45, 8.0, 8.8, 9.4], "bonds_at_the_saddle": "C–H 1.48 Å", "log10_prefactor": 12.7}, {"step": "C2H4* → C2H4(g)", "times": "87/8", "rev-vdW-DF2": [1.39, 1.39, 2.7, 5.1, 6.8], "r²SCAN+rVV10": [1.6, 1.6, 0.4, 3.2, 5.2], "optB88-vdW": [1.35, 1.35, 3.1, 5.5, 7.1], "RPBE": [0.61, 0.61, 11.0, 12.0, 12.7], "log10_prefactor": 17.3}, {"step": "CH* + N* → HCN*", "times": "9/4", "rev-vdW-DF2": [0.89, 1.75, -5.2, -1.9, 0.4], "r²SCAN+rVV10": [0.99, 1.85, -6.3, -2.8, -0.4], "optB88-vdW": [0.82, 1.75, -5.2, -2.0, 0.3], "RPBE": [0.8, 1.7, -4.7, -1.5, 0.7], "bonds_at_the_saddle": "C–N 1.71 Å", "log10_prefactor": 13.5}, {"step": "HCN* → HCN(g)", "times": "9/4", "rev-vdW-DF2": [1.42, 1.42, 2.4, 5.0, 6.7], "r²SCAN+rVV10": [1.67, 1.67, -0.2, 2.8, 4.9], "optB88-vdW": [1.27, 1.27, 3.9, 6.2, 7.8], "RPBE": [0.67, 0.67, 10.3, 11.5, 12.3], "log10_prefactor": 17.4}]}]}, "competing_reactions": {"fastest_steps_of_each_reactant_and_ligand": {"Ir(EtCp)(cod)*": [{"step": "Ir(EtCp)(cod)* → Ir(cyclo[CCH2CH2CHCHCH2CH2CH])(EtCp)* + H*", "values": "as above"}, {"step": "Ir(EtCp)(cod)* → Ir(cyclo[C(CHCH3)CHCHCHCH])(cod)* + H*", "rev-vdW-DF2": [-2.92, 0.54, 8.8, 9.5, 9.9], "r²SCAN+rVV10": [-3.35, 0.43, 10.0, 10.4, 10.8], "optB88-vdW": [-2.7, 0.67, 7.4, 8.3, 9.0], "RPBE": [-1.21, 1.11, 2.7, 4.4, 5.7], "bonds_at_the_saddle": "C–H 1.53 Å", "log10_prefactor": 14.2}, {"step": "Ir(EtCp)(cod)* → Ir(EtCp)(cod)(g)", "rev-vdW-DF2": [1.34, 1.34, 4.5, 6.8, 8.4], "r²SCAN+rVV10": [1.66, 1.66, 1.1, 4.0, 6.0], "optB88-vdW": [1.46, 1.46, 3.2, 5.7, 7.5], "RPBE": [-0.24, 0.0, 13.0, 13.1, 13.1], "log10_prefactor": 18.6}], "(CH3)3CNH2*": [{"step": "(CH3)3CNH2* → CH3C(CH2)(CH3)NH2* + H*", "values": "as above"}, {"step": "(CH3)3CNH2* → (CH3)3CNH2(g)", "rev-vdW-DF2": [1.57, 1.57, 1.7, 4.4, 6.3], "r²SCAN+rVV10": [1.83, 1.83, -1.1, 2.1, 4.4], "optB88-vdW": [1.62, 1.62, 1.2, 4.0, 6.0], "RPBE": [0.43, 0.43, 13.0, 13.1, 13.1], "log10_prefactor": 18.2}], "(EtCp)*": [{"step": "(EtCp)* → cyclo[C(CHCH3)CHCHCHCH]* + H*", "rev-vdW-DF2": [-0.56, 0.42, 9.7, 10.3, 10.8], "r²SCAN+rVV10": [-0.69, 0.35, 10.5, 10.9, 11.3], "optB88-vdW": [-0.5, 0.51, 8.7, 9.5, 10.0], "RPBE": [-0.36, 0.56, 8.2, 9.0, 9.7], "bonds_at_the_saddle": "C–H 1.39 Å", "log10_prefactor": 14.0}], "cod*": [{"step": "cod* → cyclo[CCH2CH2CHCHCH2CH2CH]* + H*", "rev-vdW-DF2": [-0.43, 0.13, 12.6, 12.6, 12.6], "r²SCAN+rVV10": [-0.46, 0.09, 13.0, 12.9, 12.9], "optB88-vdW": [-0.35, 0.25, 11.3, 11.5, 11.7], "RPBE": [-0.35, 0.22, 11.5, 11.8, 11.9], "bonds_at_the_saddle": "C–H 1.46 Å", "log10_prefactor": 13.7}, {"step": "cod* → cod(g)", "rev-vdW-DF2": [2.07, 2.07, -2.9, 0.9, 3.6], "r²SCAN+rVV10": [2.54, 2.54, -7.9, -3.2, 0.1], "optB88-vdW": [1.95, 1.95, -1.6, 2.0, 4.5], "RPBE": [-0.05, 0.0, 13.0, 13.1, 13.1], "log10_prefactor": 19.2}]}, "the_precursor_alone": {"about": "One dose and purge of the precursor on the clean face at 400 °C, in rev-vdW-DF2's simulation.", "gases_given_off_less_taken_up_per_nm2": {"H2(g)": 8.6, "Ir(EtCp)(cod)(g)": -1.3}, "left_on_each_nm2": {"CCHCHC*": 2.1, "CCHCHCCHC*": 1.3, "CCHCHC(C)CHC*": 0.38}, "one_of_its_routes": "Ir(EtCp)(cod)(g) → Ir(s) + CCHCHC(C)CHC* + 2 CCHCHC* + 7 H2(g)", "steps": [{"step": "Ir(EtCp)(cod)(g) → Ir(EtCp)(cod)*", "values": "as above"}, {"step": "Ir(EtCp)(cod)* → Ir(cyclo[CCH2CH2CHCHCH2CH2CH])(EtCp)* + H*", "values": "as above"}, {"step": "Ir(cyclo[CCH2CH2CHCHCH2CH2CH])(EtCp)* → Ir(EtCp)* + cyclo[CCH2CH2CHCHCH2CH2CH]*", "values": "as above"}, {"step": "cyclo[CCH2CH2CHCHCH2CH2CH]* → cyclo[CCH2CH2CHCCH2CH2CH]* + H*", "values": "as above"}, {"step": "cyclo[CCH2CH2CHCCH2CH2CH]* → cyclo[CCH2CH2CHCCHCH2CH]* + H*", "values": "as above"}, {"step": "cyclo[CCH2CH2CHCCHCH2CH]* → cyclo[CCCH2CH2CCHCH2CH]* + H*", "values": "as above"}, {"step": "Ir(EtCp)* → Ir(cyclo[C(CHCH3)CHCHCHCH])* + H*", "values": "as above"}, {"step": "cyclo[CCCH2CH2CCHCH2CH]* → cyclo[CCCH2CH2CCCH2CH]* + H*", "values": "as above"}, {"step": "Ir(cyclo[C(CHCH3)CHCHCHCH])* → Ir* + cyclo[C(CHCH3)CHCHCHCH]*", "values": "as above"}, {"step": "cyclo[CCCH2CH2CCCH2CH]* → CCH2CH2CCCH2CHC*", "values": "as above"}, {"step": "CCH2CH2CCCH2CHC* → CCH2CH2CCCHCHC* + H*", "values": "as above"}, {"step": "cyclo[C(CHCH3)CHCHCHCH]* → cyclo[C(CHCH2)CHCHCHCH]* + H*", "values": "as above"}, {"step": "cyclo[C(CHCH2)CHCHCHCH]* → cyclo[C(CHCH)CHCHCHCH]* + H*", "values": "as above"}, {"step": "CCH2CH2CCCHCHC* → CCH2CH2C* + CCHCHC*", "values": "as above"}, {"step": "cyclo[C(CHCH)CHCHCHCH]* → cyclo[C(CHC)CHCHCHCH]* + H*", "values": "as above"}, {"step": "cyclo[C(CHC)CHCHCHCH]* → cyclo[C(CHC)CCHCHCH]* + H*", "values": "as above"}, {"step": "cyclo[C(CHC)CCHCHCH]* → cyclo[C(CHC)CCCHCH]* + H*", "values": "as above"}, {"step": "cyclo[C(CHC)CCCHCH]* → CCHCHC(C)CHC*", "values": "as above"}, {"step": "CCH2CH2C* → CCH2CHC* + H*", "values": "as above"}, {"step": "CCH2CHC* → CCHCHC* + H*", "values": "as above"}, {"step": "2 H* → H2*", "times": "7", "rev-vdW-DF2": [0.96, 1.01, 4.0, 6.0, 7.3], "r²SCAN+rVV10": [1.18, 1.19, 2.2, 4.4, 6.0], "optB88-vdW": [0.88, 0.95, 4.7, 6.5, 7.8], "RPBE": [0.77, 0.93, 4.9, 6.7, 7.9], "bonds_at_the_saddle": "H–H 0.76 Å", "log10_prefactor": 14.9}, {"step": "H2* → H2(g)", "times": "7", "rev-vdW-DF2": [0.05, 0.05, 11.1, 11.0, 11.0], "r²SCAN+rVV10": [0.06, 0.06, 11.0, 10.9, 10.9], "optB88-vdW": [0.06, 0.06, 11.0, 10.9, 10.9], "RPBE": [-0.02, 0.0, 11.8, 11.6, 11.5], "log10_prefactor": 11.4}, {"step": "Ir* → Ir(s)", "values": "as above"}]}, "by_thermodynamics": {"about": "Each reactant's most favourable overall reaction by itself or with the film, whatever its rate, among the calculated solids and this network's gases, by rev-vdW-DF2's free energy at 300 °C.", "Ir(EtCp)(cod)": {"reaction": "Ir(EtCp)(cod)(g) → Ir(s) + 39/4 C(s) + 21/4 CH4(g)", "electronic energy, and free energy at 200, 300 and 400 °C with each gas at 1 bar, in eV": {"rev-vdW-DF2": [-5.79, -8.85, -9.42, -9.96], "r²SCAN+rVV10": [-5.97, -9.03, -9.59, -10.14], "optB88-vdW": [-5.98, -9.04, -9.61, -10.15], "RPBE": [-5.19, -8.25, -8.82, -9.37]}, "agreement": "The functionals agree on the sign at 300 °C, where they differ by up to 0.79 eV, or 8% of its mean size."}, "(CH3)3CNH2": {"reaction": "(CH3)3CNH2(g) → 5/4 C(s) + 1/2 N2(g) + 11/4 CH4(g)", "electronic energy, and free energy at 200, 300 and 400 °C with each gas at 1 bar, in eV": {"rev-vdW-DF2": [-0.53, -2.19, -2.48, -2.77], "r²SCAN+rVV10": [-0.49, -2.15, -2.44, -2.73], "optB88-vdW": [-0.62, -2.29, -2.58, -2.87], "RPBE": [-0.92, -2.58, -2.88, -3.17]}, "agreement": "The functionals agree on the sign at 300 °C, where they differ by up to 0.44 eV, or 17% of its mean size."}}, "decomposition_in_the_gas": {"method": "Single points in Gaussian bases in our DFT code, on PBE0-D3(BJ) structures, for the single steps that a search with the learned potential OrbMol-v2 found likeliest. Saddles have transition-state theory's rates, and bonds that break without one a ceiling, from rejoining at every collision. The rates are for 10 Pa of the vapour in 100 Pa of N2, and are forward ones alone, so less is lost where the products rejoin. Surfaces, chains and routes of several steps aren't counted, and can be far faster. Against 5 measured rates of silanes' and aluminium alkyls' eliminations at high pressure, the rates were off by a mean factor of 18.1 in ωB97M-V, 19.8 in PBE0-D3(BJ) and 86.0 in r²SCAN-D4. As free-energy barriers, in ωB97M-V, 8 differences between them of over 0.2 eV (0.68 on average) were 29% off, and 100% had the right sign. So ωB97M-V missed our pass mark (tenfold, with differences under 50% off and 85% right in sign). No transition metal's rate was checked, nor the slowing at low pressure. These rates aren't in the simulation.", "Ir(EtCp)(cod)": {"fastest_at_400_°C": "Ir(EtCp)(cod) → Ir(cyclo[C(CH2)CHCHCHCH])(cod) + CH3", "doubts": ["A cyclic diene can pass its hydrogens to the metal and on to another ligand, or lose them as H2, in several steps, which the total lacks."], "log10 of a ceiling on the calculated channels' forward rate per second at 200, 300 and 400 °C": {"ωB97M-V": [-18.6, -12.0, -7.3], "PBE0-D3(BJ)": [-16.9, -10.6, -6.1], "r²SCAN-D4": [-13.4, -7.7, -3.7], "ωB97M(2)": [-18.9, -12.2, -7.5]}}, "(CH3)3CNH2": {"fastest_at_400_°C": "(CH3)3CNH2 → CH3C(CH3)NH2 + CH3", "log10 of a ceiling on the calculated channels' forward rate per second at 200, 300 and 400 °C": {"ωB97M-V": [-17.9, -11.6, -7.0], "PBE0-D3(BJ)": [-16.1, -9.9, -5.6], "r²SCAN-D4": [-13.8, -7.9, -3.9], "ωB97M(2)": [-18.6, -12.3, -7.6], "CCSD(T)": [-18.3, -11.8, -7.1]}}}}, "simulated_growth": {"about": "Simulated every 25 °C. Growth is the metal's atoms a nm² in the last cycle, and counts from 0.15. It's unlimited, as in chemical vapour deposition, if it's over 30 or if a dose of the precursor by itself still deposits over a quarter as much after 200 to 1,900 s of it, on the shared steps, which lack any traps or routes that this cycle's add. That deposit may then still be changing, by tenfold or more. What one reactant deposits otherwise is named at about that share, and etching is a net loss of the metal. Such rates assume an endless supply of gas. Self-limited growth needn't be saturated, since the cycle may clear the residues that stop a reactant by itself. A window is where growth is self-limited, the metal's share of the deposit is within 9 at.% of the film's, the precursor doesn't go on depositing with its residues, and no foreign solid is named. One is named only if it's favoured at the end of every dose (in unlimited growth, of the precursor's), among the elements and the incomplete set of compounds, nearly all binary, that were calculated. The face also has to hold over one atom a nm² of each of its foreign elements, even if only in whole ligands, so a solid may be favoured within a window too. Of several, the one that gains most for each of its atoms is named, though another may be more stable. Where the cycles swing, and no solid passes that test in all of them, one that passes it in over half of them is named. All four functionals put every checked deposition from a halide, a carbonyl or RuO4 too far uphill, by about half of its enthalpy's mean size, so a lack of growth, or etching, may be false even where they agree.", "doubt": "The precursor's carbon has no sink in the model's main runs, so any that stays shuts the face, and limits the growth by assumption. A lack of deposition by the precursor alone, or a window's upper end, is therefore no sign that it's stable. In the other limit, if its carbon can also become graphite with no barrier, which may be too easy, the precursor alone first goes on depositing at 350 °C in rev-vdW-DF2. Only bare C atoms and chains become graphite, so any other fragments can jam the face, and delay that by over 100 K.", "rev-vdW-DF2": {"outcomes": {"50 to 650 °C": "no growth of Ir, with solid C favoured"}, "°C": [100, 150, 200, 250, 300, 350, 400], "Ir in a cycle": [0, 0, 0, 0, 0, 0, 0], "Ir from the precursor alone, with no sink for its carbon": [0, 0, 0, 0, 0, 0, 0], "Ir from the precursor alone, if its residues can form solids, and its carbon graphite, with no barrier": [0, 0, 0, 0, 0, 0.86, 2.1], "C left in broken ligands by its first dose": [12, 14, 20, 20, 20, 20, 19], "at_400_°C_where_the_cycles_give_no_growth": {"left_on_each_nm2": {"CCHCHCCHC*": 2.5, "CCHCHC*": 1.3, "N*": 0.34, "CCHCHC(C)CHC*": 0.075}}}, "r²SCAN+rVV10": {"outcomes": {"50 °C": "no growth of Ir", "75 to 650 °C": "no growth of Ir, with solid C favoured"}, "°C": [100, 150, 200, 250, 300, 350, 400], "Ir in a cycle": [0, 0, 0, 0, 0, 0, 0], "Ir from the precursor alone, with no sink for its carbon": [0, 0.015, 0, 0, 0, 0, 0], "Ir from the precursor alone, if its residues can form solids, and its carbon graphite, with no barrier": [0, 0.015, 0, 0, 0, 0, 0], "where_the_layer_swings_from_cycle_to_cycle_so_that_the_last_ones'_mean_is_given": "625 °C", "C left in broken ligands by its first dose": [12, 12, 19, 21, 21, 21, 20], "at_400_°C_where_the_cycles_give_no_growth": {"left_on_each_nm2": {"CCHCHCCHC*": 2.0, "CCHCHC*": 1.9, "CCH2CH2CCCHCHC*": 0.091}}}, "optB88-vdW": {"outcomes": {"50 to 650 °C": "no growth of Ir, with solid C favoured"}, "°C": [100, 150, 200, 250, 300, 350, 400], "Ir in a cycle": [0, 0, 0, 0, 0, 0, 0], "Ir from the precursor alone, with no sink for its carbon": [0, 0, 0, 0, 0, 0, 0], "Ir from the precursor alone, if its residues can form solids, and its carbon graphite, with no barrier": [0, 0, 0, 0, 0, 1.9], "C left in broken ligands by its first dose": [11, 15, 21, 21, 21, 21, 20], "at_400_°C_where_the_cycles_give_no_growth": {"left_on_each_nm2": {"CCHCHCCHC*": 2.0, "CCHCHC*": 1.7, "CCH2CH2CCCHCHC*": 0.13}}}, "RPBE": {"outcomes": {"50 to 200 °C": "no growth of Ir", "225 to 650 °C": "no growth of Ir, with solid C favoured"}, "°C": [100, 150, 200, 250, 300, 350, 400], "Ir in a cycle": [0, 0, 0, 0, 0, 0, 0], "Ir from the precursor alone, with no sink for its carbon": [0, 0, 0, 0, 0, 0, 0], "Ir from the precursor alone, if its residues can form solids, and its carbon graphite, with no barrier": [0, 0, 0, 0, 0, 0, 0], "C left in broken ligands by its first dose": [0, 0, 0, 0, 0, 0, 0], "at_400_°C_where_the_cycles_give_no_growth": {"left_on_each_nm2": {"C*": 2.4}}}, "rev-vdW-DF2, if every adsorbate crowds every other": {"50 °C": "no growth of Ir", "75 to 650 °C": "no growth of Ir, with solid C favoured"}}, "one_simulated_cycle": {"about": "Cycle 100 of rev-vdW-DF2's simulation at 400 °C, on each nm². Only the largest amounts are given.", "doses": [{"dose": "Ir(EtCp)(cod)", "gases_given_off_less_taken_up": {}, "left_after_its_purge": {"CCHCHCCHC*": 2.5, "CCHCHC*": 1.3, "N*": 0.34, "CCHCHC(C)CHC*": 0.075}}, {"dose": "(CH3)3CNH2", "gases_given_off_less_taken_up": {}, "left_after_its_purge": {"CCHCHCCHC*": 2.5, "CCHCHC*": 1.3, "N*": 0.34, "CCHCHC(C)CHC*": 0.075}}]}, "simulated_window_up_to_400_°C": {"rev-vdW-DF2": "none", "r²SCAN+rVV10": "none", "optB88-vdW": "none", "RPBE": "none", "agreement": "No functional has one.", "rev-vdW-DF2, if every adsorbate crowds every other": "none"}}